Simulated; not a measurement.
{"formula": "Sc4GeAs2Se", "space_group": "P2/m", "property": "band gap", "method": {"name": "HSE06, without phonons or spin–orbit coupling", "program": "dft", "known_error": "In our tests HSE06 closed several narrow gaps, of up to 0.3 eV, and an optical one of 0.75 eV. A zero can also be false where the real crystal has a lower symmetry."}, "notes": ["The calculation keeps the crystal's symmetry, so it could miss a gap that needs orbitals or charges to order, or atoms to pair."], "structure": {"cell": {"a": 6.71, "b": 3.867, "c": 6.737, "beta": 109.24}, "sites": [["Sc", "2m", 0.2556, 0, 0.7598], ["Sc", "2n", 0.2519, 0.5, 0.2475], ["Ge", "1a", 0, 0, 0], ["As", "1e", 0.5, 0.5, 0], ["As", "1g", 0.5, 0, 0.5], ["Se", "1f", 0, 0.5, 0.5]], "relaxed_in": "r²SCAN", "starting_structure": "a calculated one from the Alexandria database"}, "values": {"band_gap_eV": 0.0}, "ground_state": {"method": "r²SCAN", "program": "dft", "energy_above_hull_meV_per_atom": 15, "band_gap_eV": 0.0, "magnetic_order": "none"}, "run_times": {"this_property": ["HSE06 single point with band energies (8 atoms, 96 k-points, bands at 4 k-points): 18 s on 16 vCPUs (AMD EPYC)."]}}